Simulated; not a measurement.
{"formula": "Cs5Br4Cl", "space_group": "Immm", "property": "phonon spectrum", "method": {"name": "harmonic phonons by finite displacements in r²SCAN+rVV10", "program": "The DFT code for the forces and phonopy 4.13 for the interpolation, with our own scripts for the force constants and sums", "known_error": "In our tests of r²SCAN on insulators without moments, the highest optical frequency at Γ, without any longitudinal shift, was typically 1.3% from the measured one (91 crystals) and the entropy at 298 K 1.2% (62), with nine in ten within about 6 and 4%, but one soft polar mode was 30% too low."}, "notes": ["The force constants are from frozen waves at 5 distinct wavevectors, on a superlattice that is at least 10 Å across.", "The LO–TO splitting is from Born charges and ε∞ found by perturbation theory with r²SCAN.", "The optical frequencies at Γ are without the shift of the longitudinal modes.", "The sums over the modes are given whether or not the crystal survives to each temperature, and leave out anharmonicity and thermal expansion.", "An instability between the calculated wavevectors could be missed, as could a weak one to a uniform strain.", "The Debye temperature is that of a Debye spectrum with the same mean frequency, and can lie far from the usual one, which rests on the sound waves.", "The dispersion's lines are in the reciprocal axes of the conventional cell, and run from Γ up to the wave that doubles the primitive cell. A point with * is interpolated, which is least sure for the lowest branches, and can make a real mode imaginary. At ζ = 0 the longitudinal modes have their shift for that direction.", "Wavevectors q are in the reciprocal axes of the conventional cell.", "The remaining notes are on the crystal's structure and ground state.", "The gap of a halide in r²SCAN+rVV10 is typically 25 to 35% too narrow, by our tests."], "values": {"has_imaginary_modes": false, "highest_frequency_cm-1": 135, "optical_frequencies_at_gamma_cm-1": [21, 23, 31, 34, 40, 41, 42, 43, 47, 48, 56, 58, 71, 74, 79, 83, 83, 84, 84, 86, 87, 88, 88, 88, 95, 108, 123], "highest_longitudinal_frequency_at_gamma_cm-1": 135, "frequencies_at_zone_boundary_cm-1": {"q = (0, 0, 1)": [10, 11, 21, 21, 27, 27, 31, 32, 32, 34, 45, 48, 50, 65, 66, 72, 74, 78, 81, 83, 84, 84, 86, 87, 88, 88, 94, 108, 108, 135], "q = (0, 1/2, 1/2)": [20, 21, 22, 24, 40, 41, 43, 48, 51, 52, 57, 63, 63, 65, 71, 73, 73, 75, 75, 77, 78, 80, 83, 84, 90, 94, 96, 109, 109, 120], "q = (1/2, 0, 1/2)": [20, 21, 23, 24, 27, 29, 34, 35, 45, 49, 51, 51, 54, 61, 63, 74, 77, 81, 82, 83, 83, 85, 86, 86, 87, 87, 87, 88, 106, 122], "q = (1/2, 1/2, 0)": [35, 36, 39, 39, 42, 46, 49, 49, 52, 52, 56, 61, 64, 66, 73, 73, 73, 74, 76, 77, 80, 81, 81, 84, 84, 86, 87, 97, 106, 121]}, "dispersion_cm-1": {"(ζ, 0, 0)": {"ζ = 0": [0, 0, 0, 21, 23, 31, 34, 40, 41, 42, 43, 47, 48, 56, 58, 71, 76, 79, 83, 84, 84, 86, 87, 88, 88, 88, 94, 95, 123, 130], "ζ = 1/2*": [21, 22, 24, 25, 26, 27, 29, 43, 44, 47, 48, 52, 57, 59, 65, 72, 79, 81, 82, 82, 83, 85, 86, 86, 87, 87, 87, 88, 106, 122], "ζ = 1": [10, 11, 21, 21, 27, 27, 31, 32, 32, 34, 45, 48, 50, 65, 66, 72, 74, 78, 81, 83, 84, 84, 86, 87, 88, 88, 94, 108, 108, 135]}, "(0, ζ, 0)": {"ζ = 0": [0, 0, 0, 21, 23, 31, 34, 40, 41, 42, 43, 47, 48, 56, 58, 71, 74, 79, 83, 83, 84, 85, 87, 88, 88, 88, 95, 108, 121, 123], "ζ = 1/2*": [15, 16, 29, 31, 35, 37, 46, 47, 49, 53, 57, 62, 63, 68, 69, 72, 74, 74, 75, 78, 79, 79, 83, 85, 91, 93, 95, 109, 109, 120], "ζ = 1": [10, 11, 21, 21, 27, 27, 31, 32, 32, 34, 45, 48, 50, 65, 66, 72, 74, 78, 81, 83, 84, 84, 86, 87, 88, 88, 94, 108, 108, 135]}, "(0, 0, ζ)": {"ζ = 0": [0, 0, 0, 21, 23, 31, 34, 40, 41, 43, 43, 47, 48, 56, 58, 71, 74, 79, 83, 84, 84, 86, 87, 88, 88, 88, 95, 106, 108, 135], "ζ = 1/2*": [5, 14, 16, 16, 24, 28, 28, 38, 38, 42, 44, 45, 52, 56, 66, 71, 75, 78, 83, 83, 84, 85, 86, 87, 88, 88, 94, 107, 108, 135], "ζ = 1": [10, 11, 21, 21, 27, 27, 31, 32, 32, 34, 45, 48, 50, 65, 66, 72, 74, 78, 81, 83, 84, 84, 86, 87, 88, 88, 94, 108, 108, 135]}}, "density_of_states": {"bin_width_cm-1": 10, "percent_of_modes": [0, 2, 8, 11, 13, 9, 7, 14, 24, 4, 3, 3, 3, 0]}, "mean_frequency_cm-1": 65, "mean_frequency_by_element_cm-1": {"Cs": 54, "Br": 70, "Cl": 100}, "debye_temperature_of_the_mean_frequency_K": 125, "widest_gap_cm-1": 0, "zero_point_energy_meV_per_atom": 12.2, "vibrational_free_energy_meV_per_atom": {"50 K": 9, "100 K": -3, "200 K": -44, "298 K": -96, "600 K": -303, "1000 K": -636}, "vibrational_entropy_J_per_K_mol_atoms": {"50 K": 15.4, "100 K": 30.0, "200 K": 46.5, "298 K": 56.3, "600 K": 73.6, "1000 K": 86.4}, "isochoric_heat_capacity_J_per_K_mol_atoms": {"50 K": 18.4, "100 K": 23.0, "200 K": 24.4, "298 K": 24.7, "600 K": 24.9, "1000 K": 24.9}, "isochoric_specific_heat_at_298_K_J_per_g_K": 0.242, "mean_on_site_force_constant_N_per_m": {"Cs": 27, "Br": 26, "Cl": 22}, "rms_displacement_along_one_axis_at_298_K_Å": {"Cs": 0.188, "Br": 0.193, "Cl": 0.196}, "rms_displacement_along_one_axis_at_0_K_Å": {"Cs": 0.053, "Br": 0.06, "Cl": 0.074}, "rms_displacement_by_axis_at_298_K_Å": {"Cs": {"a": 0.186, "b": 0.191, "c": 0.187}, "Br": {"a": 0.192, "b": 0.192, "c": 0.193}, "Cl": {"a": 0.184, "b": 0.213, "c": 0.19}}}, "structure": {"cell": {"a": 5.062, "b": 7.168, "c": 25.322}, "sites": [["Cs", "2a", 0, 0, 0], ["Cs", "4i", 0, 0, 0.2016], ["Cs", "4i", 0, 0, 0.4055], ["Br", "4j", 0.5, 0, 0.1002], ["Br", "4j", 0.5, 0, 0.3033], ["Cl", "2d", 0.5, 0, 0.5]], "relaxed_in": "r²SCAN+rVV10", "starting_structure": "a calculated one from the Alexandria database"}, "ground_state": {"method": "r²SCAN+rVV10", "program": "dft", "energy_above_hull_meV_per_atom": 44, "magnetic_order": "none"}, "notes_on_the_results": {"notes": ["The zone's boundary is listed only where a wave doubles the cell. The softest mode there has 62% of its kinetic energy on Cs and 38% on Br, and moves the atoms mostly along b.", "The spectrum has no gap wider than 6 cm⁻¹."]}, "run_times": {"this_property": ["r²SCAN+rVV10 single point, 49 runs: from 5 s (10 atoms, 64 k-points) to 93 s (20 atoms, 32 k-points) on 16 vCPUs, summing to 19 min.", "r²SCAN DFPT permittivity and Born charges with their ground state (10 atoms, 25 k-points, further k-points of its own for the field's response): 33 s on 16 vCPUs (Intel Xeon).", "phonopy, phonon spectrum and thermal properties from given force constants (10 atoms): 3 s on 4 vCPUs (AMD EPYC).", "phonopy, phonon density of states from given force constants (10 atoms): 3 s on 4 vCPUs (AMD EPYC).", "phonopy, phonon dispersion from given force constants (10 atoms): 2 s on 4 vCPUs (AMD EPYC).", "Together these used 5.2 vCPU-hours."]}}